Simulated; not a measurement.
{"formula": "Tl2Zn(H2P2O7)2·2H2O", "space_group": "P-1", "property": "band gap", "method": {"name": "HSE06, without phonons or spin–orbit coupling, but for the values that name the coupling", "program": "dft", "known_error": "In our tests on 56 compounds of Tl, Pb or Bi, HSE06 without spin–orbit coupling missed the measured gap by 0.5 eV on average, and was usually too wide."}, "notes": ["HSE06's band edges were sought on its k-mesh, at points where the ground state's bands lie at or near their edges, and where its own levels pointed to a narrower gap. So a place that symmetry doesn't fix is usually taken from those bands, and is only rough.", "The change that spin–orbit coupling makes to the gap is from HSE06 made self-consistent with it.", "In our tests on 16 gaps under 4 eV, HSE06 with the coupling was 0.2 eV narrower than measured on average, and it can be 1 eV narrower in an ionic crystal.", "Coordinates of k are in the reciprocal axes of the conventional cell."], "values": {"band_gap_eV": 6.38, "gap_type": "indirect", "valence_top_at": "near k = (−0.33, 0.47, 0.07)", "conduction_bottom_at": "near k = (−0.01, 0.42, 0.45)", "least_direct_gap_eV": 6.43, "least_direct_gap_at": "near k = (−0.01, 0.42, 0.45)", "band_gap_with_spin_orbit_eV": 6.07, "least_direct_gap_with_spin_orbit_eV": 6.12}, "structure": {"cell": {"a": 6.94, "b": 7.408, "c": 7.652, "alpha": 81.05, "beta": 72.29, "gamma": 85.02}, "sites": [["Tl", "2i", 0.3945, 0.7758, 0.1995], ["Zn", "1a", 0, 0, 0], ["H", "2i", 0.1223, 0.1839, 0.6484], ["H", "2i", 0.1108, 0.3203, 0.7909], ["H", "2i", 0.2369, 0.4587, 0.0387], ["H", "2i", 0.4375, 0.2331, 0.4189], ["P", "2i", 0.163, 0.2288, 0.2602], ["P", "2i", 0.2521, 0.6944, 0.7456], ["O", "2i", 0.0497, 0.2122, 0.7735], ["O", "2i", 0.0755, 0.7376, 0.6457], ["O", "2i", 0.1937, 0.1078, 0.1118], ["O", "2i", 0.247, 0.1558, 0.4175], ["O", "2i", 0.2506, 0.4206, 0.1697], ["O", "2i", 0.2276, 0.5007, 0.8441], ["O", "2i", 0.2466, 0.8384, 0.8656], ["O", "2i", 0.4398, 0.7072, 0.5704]], "relaxed_in": "r²SCAN", "starting_structure": "a calculated one from the Materials Project"}, "ground_state": {"method": "r²SCAN", "program": "dft", "energy_above_hull_meV_per_atom": 0, "band_gap_eV": 5.52, "band_gap_with_spin_orbit_eV": 5.19, "magnetic_order": "none"}, "run_times": {"this_property": ["HSE06 single point with band energies, 2 runs (31 atoms): 24 s (12 k-points, bands at 4 k-points) and 37 s (18 k-points, bands at 10 k-points) on 16 vCPUs (AMD EPYC).", "HSE06+SOC single point with band energies (31 atoms, 12 k-points, bands at 4 k-points): 1.9 min on 32 vCPUs (AMD EPYC).", "Together these used 76 vCPU-minutes."]}}